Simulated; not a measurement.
{"formula": "CuSbOSe", "space_group": "Pmc2_1", "property": "orbital make-up of the electronic states", "method": {"name": "r²SCAN, with Löwdin's projections of the states", "program": "our DFT code", "known_error": "In our tests on 61 crystals, our DFT code and VASP agreed within 0.05 eV on a centre and 1 point on a share nine times in ten, but another choice of orbitals often changes a share by 10 to 60% of itself, and typically moves a centre by 0.1 eV, or by 0.3 for an early metal's d and 0.7 for a metal's p."}, "notes": ["Our DFT code projects the states on free atoms' orbitals, made orthogonal by Löwdin's method, and our own script averages over energy, so counts and shares are approximate.", "A shell's centre is the mean energy of the middle 80% of its filled states, over all its element's atoms, and its marks are the means around their 10% and 90% points. Its count includes its share of the bonds, so a formally empty shell has one too.", "What a shell has below the lowest energy that is counted, as in the 2s bands of N, O and F, is left out, so its count can be short.", "Energies are from the valence-band top, and states are counted down to −12 eV, or −17 for Sb 5s. A shell may have gaps between its marks, so its centre is a mean and needn't be a level. Weight in a distant band can pull a mark far out, and the centre too.", "The shares of the highest filled and the lowest empty state are means over any states that are degenerate with them. Those within 0.3 eV can differ, since a flatter band nearby can outweigh that state.", "The rest of the states lies in shells that aren't named, such as most elements' outer s, or in no orbital, as between the atoms. Most metals' empty p shells aren't projected on, so their neighbours' counts and shares take in part of that weight.", "These states are calculated without spin–orbit coupling, which would split Sb 5p and Se 4p.", "The remaining notes are on the crystal's structure and ground state.", "r²SCAN puts Cu's and Ag's filled d levels too high, so such a compound's gap is typically 0.6 to 1.1 eV too narrow, and can close."], "values": {"filled_shells": {"Cu 3d": {"electrons_per_atom": 9.8, "centre_eV": -2.43, "lower_mark_eV": -3.9, "upper_mark_eV": -1.3}, "Sb 5s": {"electrons_per_atom": 1.7, "centre_eV": -8.55, "lower_mark_eV": -11.8, "upper_mark_eV": -2.7}, "Sb 5p": {"electrons_per_atom": 1.7, "centre_eV": -5.27, "lower_mark_eV": -7.6, "upper_mark_eV": -1.9}, "O 2p": {"electrons_per_atom": 5.0, "centre_eV": -5.7, "lower_mark_eV": -9.5, "upper_mark_eV": -3.4}, "Se 4p": {"electrons_per_atom": 4.7, "centre_eV": -3.68, "lower_mark_eV": -6.2, "upper_mark_eV": -1.0}}, "shares_within_0.3_eV_of_the_valence_band_top_percent": {"Se 4p": 47, "Cu 3d": 37, "Sb 5p": 6, "O 2p": 3, "Sb 5s": 3, "the rest": 4}, "shares_within_0.3_eV_of_the_conduction_band_bottom_percent": {"Sb 5p": 59, "Se 4p": 7, "Cu 3d": 3, "O 2p": 3, "the rest": 27}, "shares_of_the_highest_filled_state_percent": {"Se 4p": 52, "Cu 3d": 34, "Sb 5p": 4, "O 2p": 4, "Sb 5s": 3, "the rest": 3}, "shares_of_the_lowest_empty_state_percent": {"Sb 5p": 62, "O 2p": 4, "Se 4p": 3, "Cu 3d": 2, "the rest": 29}}, "structure": {"cell": {"a": 10.678, "b": 9.776, "c": 5.69}, "sites": [["Cu", "4c", 0.1265, 0.0341, 0], ["Cu", "4c", 0.3277, 0.0353, 0.3132], ["Sb", "2a", 0, 0.3343, 0.6954], ["Sb", "2b", 0.5, 0.3223, 0.5722], ["Sb", "4c", 0.254, 0.4012, 0.1265], ["O", "4c", 0.1428, 0.4725, 0.8238], ["O", "4c", 0.3655, 0.4572, 0.4497], ["Se", "2a", 0, 0.2213, 0.1126], ["Se", "2b", 0.5, 0.1701, 0.1922], ["Se", "4c", 0.2327, 0.1614, 0.6435]], "relaxed_in": "r²SCAN", "starting_structure": "a calculated one from the Open Quantum Materials Database"}, "ground_state": {"method": "r²SCAN", "program": "our DFT code", "energy_above_hull_meV_per_atom": 56, "magnetic_order": "none"}, "run_times": {"this_property": ["Our DFT code, r²SCAN single point with density of states (32 atoms, 45 k-points, 360-point k-mesh for the density of states): 4.2 min on 16 vCPUs (AMD EPYC)."]}}